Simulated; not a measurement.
{"material": "amorphous Zr₄₇Hf₂₉Si₂₄ oxynitride with 9% N", "family": "amorphous high-κ oxides", "design": {"base": "Zr", "second": "Si", "second_percent": 24, "third": "Hf", "third_percent": 29, "fourth": null, "fourth_percent": 0, "nitrogen": 9}, "nominal_atomic_percent": {"Hf": 9.95, "N": 5.91, "O": 59.77, "Si": 8.24, "Zr": 16.13}, "method": "One cell of this glass, which learned potentials quenched from the melt and DFT then relaxed. One cell's values scatter about the glass's. Springs kept the hot anions from pairing. So fast a quench leaves more disorder than a real glass has, and the composition may really crystallise or unmix. VASP then calculated the cells in r²SCAN+rVV10 at one k-point, without spin. A cell counts as relaxed if no force is over 0.15 eV/Å. A learned potential proposes how the ions follow a strain or a field, and directions in which it slides are pinned. That can leave one cell's modulus a fifth too high. The moduli are Voigt's averages, an upper bound. Neighbours are counted within 1.32 times the cation's usual distance to its three nearest anions, and their means are over the cations. The mean bond length averages each kind of bond's median. The formation energy is from the elements' crystals and molecules, whose runs had their own cutoff and k-meshes, with no correction. The electrons' responses are plain r²SCAN's. The spectrum is of independent electrons on a finer mesh, with the empty bands raised by HSE06's shift. Tauc's line is fitted where α is 30,000 to 200,000 per cm, and no gap is given where it ends well below the cells' lowest transitions. The index is at 633 nm, from ε∞ in a finite field, with that spectrum's dispersion.", "check_against_measurements": {"summary": "Against measurements on dense films and bulk glasses of oxides and oxynitrides, this method's mean error, and its root-mean-square error in a change, were: density 1% low and 5% (45 cases); Young's modulus 18% low and 21% (29 cases); index 1% high and 3% (34 cases); dielectric constant κ 3% low and 37% (76 cases); Tauc gap 13% low and 23% (31 cases, and 1 with no value). Over amorphous materials of all sorts, they were 1% high and 2% for 50 bond lengths, and 1% high and 13% for 53 coordination numbers. No formation energy or thermal conductivity was compared.", "properties": {"density": {"bar": "met", "least_change_taken_as_resolved": "12%"}, "Young's modulus": {"bar": "missed, with an error in a change of 21% (23% among films), against a bar of 11% and 64% for predicting no change", "least_change_taken_as_resolved": "26%"}, "refractive index": {"bar": "missed, with an error in a change of 4.1% among films, against a bar of 3.5% and 19% for predicting no change", "least_change_taken_as_resolved": "7%"}, "dielectric constant κ": {"bar": "missed, with an error in a change of 37% (45% among films), against a bar of 15% and 90% for predicting no change", "least_change_taken_as_resolved": "57%"}, "Tauc gap": {"bar": "missed, with an error in a change of 23%, against a bar of 9% and 39% for predicting no change", "least_change_taken_as_resolved": "26%"}, "mean bond length": {"bar": "missed, with an error in a change of 2.7% among films, against a bar of 2% and 22% for predicting no change", "least_change_taken_as_resolved": "4%"}, "mean coordination number": {"bar": "missed, with an error in a change of 13% (15% among films), against a bar of 10% and 69% for predicting no change", "least_change_taken_as_resolved": "17%"}}}, "known_limit": "In the comparison with measurements, five of nine films with much La or Zr had a calculated κ of 1.6 to 1.8 times the measured one, though two of LaLuO₃ had a third too little. So a rise in κ that comes from adding either may not be real.", "atoms_in_the_cell": {"Hf": 10, "N": 6, "O": 61, "Si": 9, "Zr": 16}, "density_g_per_cm3": 6.015, "youngs_modulus_gpa": 140.467, "mean_coordination": 5.714, "mean_bond_length_angstrom": 2.04, "formation_energy_ev_per_atom": -3.291, "bulk_modulus_gpa": 111.295, "shear_modulus_gpa": 54.46, "failures": [], "structure_from_the_learned_potential": {"cubic_cell_side_angstrom": 10.813, "positions_angstrom": {"Hf": [[0.789, 4.693, 3.552], [2.322, 0.451, 5.972], [4.834, 7.519, 10.744], [8.194, 3.2, 9.514], [6.098, 10.268, 10.62], [3.881, 5.723, 7.602], [6.344, 4.286, 6.281], [9.387, 6.108, 6.296], [8.147, 1.04, 1.803], [0.216, 10.719, 3.29]], "N": [[4.042, 9.634, 10.082], [8.189, 10.559, 10.733], [8.416, 6.596, 8.165], [0.471, 0.145, 7.195], [8.843, 1.38, 8.305], [5.811, 0.358, 8.723]], "O": [[1.717, 2.492, 7.094], [7.51, 2.834, 2.755], [8.164, 7.739, 5.728], [0.602, 5.334, 1.495], [4.211, 10.813, 5.047], [10.219, 9.943, 9.421], [10.505, 6.282, 4.572], [6.825, 3.501, 0.088], [3.32, 0.489, 7.833], [1.656, 0.303, 9.777], [2.211, 6.326, 8.426], [1.236, 2.739, 1.909], [3.348, 6.859, 5.898], [9.632, 1.355, 3.254], [6.602, 3.732, 8.325], [8.905, 9.958, 2.415], [6.503, 9.623, 6.084], [0.357, 10.786, 1.289], [5.771, 6.547, 1.527], [8.205, 4.577, 5.627], [10.23, 9.3, 4.599], [8.602, 7.238, 0.116], [5.581, 8.952, 1.401], [9.307, 4.774, 10.032], [5.95, 9.161, 3.797], [2.846, 4.226, 3.176], [1.461, 4.276, 5.373], [4.715, 2.27, 3.288], [9.907, 3.793, 3.643], [5.817, 6.311, 7.002], [3.691, 2.294, 10.626], [10.224, 2.437, 6.082], [10.03, 7.583, 2.043], [3.378, 0.388, 1.936], [3.651, 3.8, 8.496], [8.285, 5.311, 1.903], [8.088, 9.751, 8.025], [4.291, 4.383, 6.082], [3.142, 7.794, 1.0], [4.618, 4.167, 1.216], [7.202, 0.527, 3.779], [4.75, 5.861, 9.592], [9.133, 2.326, 0.401], [0.91, 8.59, 0.284], [10.549, 4.645, 7.301], [1.396, 8.951, 2.964], [0.896, 3.143, 9.848], [6.349, 8.332, 9.631], [4.693, 7.282, 3.723], [0.26, 7.39, 6.832], [10.73, 6.91, 9.448], [6.153, 0.799, 1.317], [4.566, 8.898, 7.502], [8.791, 0.441, 5.813], [2.369, 9.264, 5.642], [1.471, 1.005, 4.334], [6.794, 2.333, 5.909], [1.589, 8.822, 8.51], [1.987, 6.54, 3.599], [7.583, 7.688, 2.801], [5.854, 4.847, 4.08]], "Si": [[0.839, 10.23, 8.657], [5.882, 7.862, 2.651], [0.985, 7.321, 8.292], [0.616, 3.557, 6.522], [8.759, 10.678, 9.16], [9.208, 6.374, 9.601], [4.373, 10.209, 8.497], [9.888, 1.033, 6.899], [8.601, 6.852, 1.772]], "Zr": [[6.915, 0.569, 6.983], [10.761, 3.537, 0.681], [2.415, 2.224, 9.018], [2.466, 9.949, 0.616], [6.998, 7.949, 7.627], [4.45, 8.748, 5.426], [1.351, 7.228, 1.722], [8.578, 2.576, 4.489], [5.207, 0.393, 3.199], [5.002, 3.841, 10.039], [3.31, 2.629, 1.926], [9.87, 9.321, 0.709], [8.085, 9.412, 4.451], [3.859, 5.468, 4.38], [0.966, 7.913, 4.852], [6.446, 4.429, 2.183]]}}, "structure_relaxed_by_dft": {"cubic_cell_side_angstrom": 10.795, "positions_angstrom": {"Hf": [[0.758, 4.717, 3.563], [2.346, 0.502, 5.96], [4.837, 7.497, 10.727], [8.166, 3.193, 9.502], [6.089, 10.252, 10.624], [3.859, 5.72, 7.59], [6.32, 4.3, 6.241], [9.362, 6.095, 6.28], [8.162, 1.049, 1.796], [0.252, 10.723, 3.279]], "N": [[4.041, 9.607, 10.08], [8.175, 10.545, 10.715], [8.379, 6.571, 8.145], [0.486, 0.157, 7.201], [8.826, 1.381, 8.298], [5.801, 0.344, 8.699]], "O": [[1.753, 2.487, 7.049], [7.521, 2.822, 2.758], [8.169, 7.736, 5.717], [0.626, 5.306, 1.49], [4.232, 0.052, 5.083], [10.205, 9.914, 9.411], [10.481, 6.285, 4.556], [6.793, 3.434, 0.102], [3.3, 0.463, 7.834], [1.665, 0.285, 9.786], [2.177, 6.279, 8.419], [1.242, 2.674, 1.836], [3.309, 6.863, 5.888], [9.622, 1.329, 3.266], [6.59, 3.751, 8.309], [8.885, 9.928, 2.408], [6.478, 9.592, 6.07], [0.344, 10.767, 1.277], [5.762, 6.516, 1.538], [8.192, 4.57, 5.605], [10.245, 9.309, 4.593], [8.56, 7.22, 0.127], [5.591, 8.91, 1.377], [9.265, 4.77, 10.032], [5.927, 9.171, 3.77], [2.81, 4.211, 3.163], [1.474, 4.309, 5.374], [4.781, 2.348, 3.223], [9.905, 3.76, 3.651], [5.794, 6.312, 6.954], [3.699, 2.271, 10.59], [10.22, 2.434, 6.078], [10.019, 7.537, 2.038], [3.396, 0.401, 1.97], [3.621, 3.802, 8.484], [8.248, 5.277, 1.924], [8.087, 9.728, 8.0], [4.264, 4.379, 6.077], [3.148, 7.774, 0.998], [4.572, 4.2, 1.176], [7.207, 0.545, 3.823], [4.751, 5.865, 9.542], [9.121, 2.32, 0.393], [0.914, 8.579, 0.284], [10.53, 4.64, 7.288], [1.423, 8.959, 2.932], [0.863, 3.131, 9.772], [6.346, 8.313, 9.608], [4.688, 7.269, 3.728], [0.255, 7.373, 6.817], [10.689, 6.912, 9.444], [6.172, 0.771, 1.353], [4.55, 8.863, 7.494], [8.78, 0.439, 5.816], [2.372, 9.287, 5.612], [1.495, 1.044, 4.317], [6.768, 2.34, 5.904], [1.593, 8.79, 8.497], [1.983, 6.548, 3.594], [7.573, 7.668, 2.82], [5.829, 4.842, 4.088]], "Si": [[0.85, 10.204, 8.655], [5.872, 7.844, 2.651], [0.968, 7.299, 8.285], [0.629, 3.557, 6.511], [8.749, 10.657, 9.142], [9.166, 6.364, 9.586], [4.361, 10.176, 8.497], [9.879, 1.031, 6.904], [8.576, 6.816, 1.782]], "Zr": [[6.888, 0.564, 6.958], [10.751, 3.527, 0.654], [2.404, 2.2, 8.998], [2.461, 9.93, 0.65], [6.966, 7.946, 7.623], [4.439, 8.74, 5.416], [1.365, 7.204, 1.703], [8.557, 2.552, 4.504], [5.221, 0.451, 3.24], [4.991, 3.84, 10.0], [3.295, 2.633, 1.897], [9.846, 9.287, 0.705], [8.089, 9.394, 4.442], [3.816, 5.458, 4.375], [0.979, 7.92, 4.856], [6.4, 4.379, 2.188]]}}, "run_times": ["melt and quench on the learned potential PET-MAD-S 1.6 (with VASP's single points, to correct its pressure), 6 runs (99 to 102 atoms): 4,777 to 6,736 s each on 4 vCPUs (AMD EPYC, Intel Xeon).", "r²SCAN+rVV10 relaxation in VASP, 6 runs (99 to 102 atoms): 172 to 1,002 s each on 16 vCPUs (AMD EPYC, Intel Xeon).", "r²SCAN response to a field in VASP, 4 runs (99 to 102 atoms): 738 to 2,468 s each on 16 vCPUs (AMD EPYC, Intel Xeon).", "r²SCAN+rVV10 force constants in VASP, 4 runs (99 to 102 atoms): 468 to 631 s each on 16 vCPUs (AMD EPYC, Intel Xeon).", "r²SCAN+rVV10 elastic constants in VASP, 6 runs (99 to 102 atoms): 511 to 1,451 s each on 16 vCPUs (AMD EPYC).", "HSE06 levels in VASP, 4 runs (99 to 102 atoms): 183 to 286 s each on 16 vCPUs (AMD EPYC).", "r²SCAN optical spectrum in VASP, 4 runs (99 to 102 atoms): 507 to 809 s each on 16 vCPUs (AMD EPYC, Intel Xeon)."]}